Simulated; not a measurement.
{"formula": "Y3Ni2Ge7", "space_group": "Cmmm", "property": "orbital make-up of the electronic states", "method": {"name": "r²SCAN, with Löwdin's projections of the states", "program": "our DFT code", "known_error": "In our tests on 61 crystals, our DFT code and VASP agreed within 0.05 eV on a centre and 1 point on a share nine times in ten, but another choice of orbitals often changes a share by 10 to 60% of itself, and typically moves a centre by 0.1 eV, or by 0.3 for an early metal's d and 0.7 for a metal's p."}, "notes": ["Our DFT code projects the states on free atoms' orbitals, made orthogonal by Löwdin's method, and our own script averages over energy, so counts and shares are approximate.", "A shell's centre is the mean energy of the middle 80% of its filled states, over all its element's atoms, and its marks are the means around their 10% and 90% points. Its count includes its share of the bonds, so a formally empty shell has one too.", "Energies are from the Fermi level, and states are counted down to −12 eV, or −17 for Y 4d, Ge 4s and Ge 4p. A shell may have gaps between its marks, so its centre is a mean and needn't be a level. Weight in a distant band can pull a mark far out, and the centre too.", "Densities of states are of both spins, and are converged to about 5%, except beside narrow peaks and in dips. Those at the Fermi level are averaged over about 0.1 eV, so beside a steep edge they take in its tail.", "The rest of the states lies in shells that aren't named, such as most elements' outer s, or in no orbital, as between the atoms. Most metals' empty p shells aren't projected on, so their neighbours' counts and shares take in part of that weight.", "The d shell of Y is wide enough to take in part of the neighbours' states, so its weight in the filled states and at the Fermi level can be too high."], "structure": {"cell": {"a": 4.171, "b": 25.093, "c": 4.194}, "sites": [["Y", "2a", 0, 0, 0], ["Y", "4j", 0, 0.3158, 0.5], ["Ni", "4i", 0, 0.1297, 0], ["Ge", "2c", 0.5, 0, 0.5], ["Ge", "4i", 0, 0.2215, 0], ["Ge", "4i", 0, 0.4114, 0], ["Ge", "4j", 0, 0.0884, 0.5]], "relaxed_in": "r²SCAN", "starting_structure": "a calculated one from the Alexandria database"}, "values": {"filled_shells": {"Y 4d": {"electrons_per_atom": 2.2, "centre_eV": -3.07, "lower_mark_eV": -8.9, "upper_mark_eV": -0.5}, "Ni 3d": {"electrons_per_atom": 8.9, "centre_eV": -2.67, "lower_mark_eV": -4.1, "upper_mark_eV": -1.2}, "Ge 4s": {"electrons_per_atom": 1.4, "centre_eV": -8.83, "lower_mark_eV": -11.4, "upper_mark_eV": -3.6}, "Ge 4p": {"electrons_per_atom": 2.8, "centre_eV": -3.53, "lower_mark_eV": -7.9, "upper_mark_eV": -0.9}}, "states_at_the_fermi_level_per_eV_per_atom": 0.29, "mean_states_per_eV_per_atom_in_ranges_from_the_fermi_level": {"−1.5 to 0 eV": 0.46, "−0.3 to 0 eV": 0.34, "0 to 0.3 eV": 0.26, "0 to 1.5 eV": 0.35}, "shares_at_the_fermi_level_percent": {"Ge 4p": 40, "Y 4d": 29, "Ni 3d": 17, "Ge 4s": 10, "the rest": 5}, "states_at_the_fermi_level_per_eV_per_atom_of_its_element": {"Y 4d": 0.34, "Ni 3d": 0.29, "Ge 4s": 0.049, "Ge 4p": 0.2}}, "ground_state": {"method": "r²SCAN", "program": "our DFT code", "energy_above_hull_meV_per_atom": 42, "magnetic_order": "none"}, "notes_on_the_results": {"notes": ["Within 1.5 eV of the Fermi level the density of states, per eV and atom and averaged over about 0.1 eV, is highest (0.56) at the upper end of that range. Within 1.5 eV of the Fermi level it is lowest (0.25) at +0.10 eV."]}, "run_times": {"this_property": ["Our DFT code, r²SCAN single point with density of states (12 atoms, 9×9×9 k-mesh, 16×16×16 k-mesh for the density of states): 84 s on 16 vCPUs (AMD EPYC)."]}}